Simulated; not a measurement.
{"formula": "Zn2GeSiN4", "space_group": "P2_1", "property": "orbital make-up of the electronic states", "method": {"name": "r²SCAN, with Löwdin's projections of the states", "program": "our DFT code", "known_error": "In our tests on 61 crystals, our DFT code and VASP agreed within 0.05 eV on a centre and 1 point on a share nine times in ten, but another choice of orbitals often changes a share by 10 to 60% of itself, and typically moves a centre by 0.1 eV, or by 0.3 for an early metal's d and 0.7 for a metal's p."}, "notes": ["Our DFT code projects the states on free atoms' orbitals, made orthogonal by Löwdin's method, and our own script averages over energy, so counts and shares are approximate.", "A shell's centre is the mean energy of the middle 80% of its filled states, over all its element's atoms, and its marks are the means around their 10% and 90% points. Its count includes its share of the bonds, so a formally empty shell has one too.", "What a shell has below the lowest energy that is counted, as in the 2s bands of N, O and F, is left out, so its count can be short.", "In our tests against measurement (in arXiv:1505.05245 and arXiv:2007.11150), r²SCAN put the d states of Zn and Cd 1.6 to 3.2 eV too high.", "Energies are from the valence-band top, and states are counted down to −12 eV, or −17 for Zn 3d and Ge 4s. A shell may have gaps between its marks, so its centre is a mean and needn't be a level. Weight in a distant band can pull a mark far out, and the centre too.", "The shares of the highest filled and the lowest empty state are means over any states that are degenerate with them. Those within 0.3 eV can differ, since a flatter band nearby can outweigh that state.", "The remaining notes are on the crystal's structure and ground state.", "The gap in r²SCAN is typically 20 to 30% too narrow, by our tests."], "caution": "Some of these results are doubtful; see the notes after them.", "values": {"filled_shells": {"Zn 3d": {"electrons_per_atom": 10.0, "centre_eV": -5.01, "lower_mark_eV": -5.9, "upper_mark_eV": -3.1}, "Ge 4s": {"electrons_per_atom": 0.9, "centre_eV": -10.38, "lower_mark_eV": -16.5, "upper_mark_eV": -5.1}, "Ge 4p": {"electrons_per_atom": 1.2, "centre_eV": -4.41, "lower_mark_eV": -6.8, "upper_mark_eV": -1.7}, "Si 3p": {"electrons_per_atom": 1.1, "centre_eV": -4.66, "lower_mark_eV": -7.1, "upper_mark_eV": -1.8}, "N 2p": {"electrons_per_atom": 4.6, "centre_eV": -3.03, "lower_mark_eV": -6.7, "upper_mark_eV": -0.4}}, "shares_within_0.3_eV_of_the_valence_band_top_percent": {"N 2p": 84, "Zn 3d": 10, "Ge 4p": 1, "Si 3p": 1, "the rest": 5}, "shares_within_0.3_eV_of_the_conduction_band_bottom_percent": {"Ge 4s": 11, "N 2p": 7, "the rest": 81}, "shares_of_the_highest_filled_state_percent": {"N 2p": 85, "Zn 3d": 11, "the rest": 4}, "shares_of_the_lowest_empty_state_percent": {"Ge 4s": 11, "N 2p": 3, "the rest": 86}}, "structure": {"cell": {"a": 5.343, "b": 5.098, "c": 6.342, "beta": 90.25}, "sites": [["Zn", "2a", 0.0787, 0, 0.3721], ["Zn", "2a", 0.4106, 0.5009, 0.8788], ["Ge", "2a", 0.4245, 0.503, 0.3704], ["Si", "2a", 0.0742, -0.0011, 0.8786], ["N", "2a", 0.0573, 0.3423, 0.9035], ["N", "2a", 0.091, 0.4007, 0.3482], ["N", "2a", 0.3864, 0.8991, 0.8603], ["N", "2a", 0.4361, 0.8653, 0.3879]], "relaxed_in": "r²SCAN", "starting_structure": "a calculated one from the Materials Project"}, "ground_state": {"method": "r²SCAN", "program": "our DFT code", "energy_above_hull_meV_per_atom": 6, "magnetic_order": "none"}, "notes_on_the_results": {"notes": ["The rest of the states lies in shells that aren't named, such as most elements' outer s, or in no orbital, as between the atoms. At the conduction-band bottom it is so large that the named shells are a poor description. Most metals' empty p shells aren't projected on, so their neighbours' counts and shares take in part of that weight."]}, "run_times": {"this_property": ["Our DFT code, r²SCAN single point with density of states (16 atoms, 100 k-points, 1,089-point k-mesh for the density of states): 38 s on 16 vCPUs (AMD EPYC)."]}}